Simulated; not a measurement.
{"material": "amorphous La₁O₁.₀₉N₀.₂₇ on 4H-SiC", "family": "amorphous insulators on GaN and silicon carbide", "design": {"channel": "4H-SiC", "host": "La", "guest": null, "share": 0.5, "nitrogen": 0.2}, "what": "one cell of amorphous La₁O₁.₀₉N₀.₂₇", "formula": "La39N11O42", "method": "Quenched from the melt with the learned potential PET-MAD, which also gave the vibrations, and relaxed with its cell in r²SCAN (our DFT code). The gap with vibrations is from one snapshot, so its difference from the gap at rest is noisy. A gap is at Γ. It passes over one filled level for every 20 anions, and up to as many empty ones that are spread over fewer than ten atoms. The optical permittivity is from r²SCAN in VASP.", "check_against_measurements": {"summary": "Barriers for holes were compared with 18 photoemission values from three groups, mostly of simple oxides on GaN. A change of insulator within one group's values was 0.63 eV off, against 1.03 eV for predicting no change, but among the metal oxides alone it was hardly better than predicting no change. Barriers for electrons failed the same check (1.6 eV off, no better than no change), and oxynitrides, the interface's own dipole and the other properties are unchecked.", "properties": {"barrier for holes": {"bar": "missed, with an error in a change of 0.63 eV, where 0.5 was allowed and predicting no change gives 1.03", "least_change_taken_as_resolved": "0.65 eV"}}, "failed": {"barrier for electrons": "an error in a change of 1.63 eV, against a bar of 0.50 and 1.60 for predicting no change"}}, "known_limit": "Against 12 measured cases on GaN and SiC, ten of this method's conduction edges were within about 0.8 eV, as often high as low. MgO's was about 3 eV too low, and that of an oxide of Al and Ti 1.5 eV too high. So a change in the barrier for electrons between insulators was no better than predicting none.", "caveats": ["By our own rule, a cell is partly crystallised if its cations' strongest Bragg peak is over half a perfect crystal's. Glassy ones have 0.15 to 0.4 of it, and some lie between.", "The hybrid's gaps of these glasses can miss those of real films by about 2 eV either way. Silica's is 9.9 eV against a measured 8.9 (Afanas'ev and Stesmans, 2000), and MgO's barriers on GaN are 2.3 eV for holes and 0.1 for electrons, against a measured 1.2 and 2.8 (Supardan and colleagues, 2019)."], "quench_ps": 13.8, "partly_crystallised": false, "density_g_cm3": 5.745, "optical_permittivity_zz": 4.648, "gap_ev": {"r2scan": 2.145, "hse06": 2.875, "dielectric_dependent_pbe0": 3.353, "dielectric_dependent_pbe0_with_vibrations": 3.272}, "cations": {"La": {"anions_around": 5.487, "median_bond_angstrom": 2.449}}, "largest_force_left_ev_angstrom": 0.035, "structure_from_learned_potential": {"lattice_angstrom": [[12.13, 0.0, 0.0], [0.0, 12.13, 0.0], [0.0, 0.0, 12.13]], "sites_fractional": [["O", 0.6389, 0.947, 0.5602], ["La", 0.2132, 0.0317, 0.1265], ["O", 0.496, 0.303, 0.8644], ["O", 0.8414, 0.7699, 0.5113], ["O", 0.6957, 0.2765, 0.3947], ["O", 0.0623, 0.163, 0.0919], ["O", 0.7921, 0.1829, 0.1089], ["La", 0.9956, 0.8727, 0.9277], ["La", 0.2527, 0.9233, 0.8057], ["La", 0.3456, 0.4356, 0.8756], ["N", 0.3304, 0.0551, 0.9593], ["N", 0.4286, 0.7315, 0.5555], ["La", 0.6866, 0.9201, 0.743], ["La", 0.4937, 0.4432, 0.5606], ["O", 0.8009, 0.202, 0.8566], ["N", 0.4163, 0.2535, 0.5552], ["O", 0.1418, 0.7781, 0.7491], ["La", 0.6616, 0.8281, 0.1941], ["O", 0.0177, 0.3056, 0.841], ["La", 0.4264, 0.6481, 0.3622], ["La", 0.6861, 0.4571, 0.3086], ["O", 0.0978, 0.6985, 0.5134], ["O", 0.5649, 0.7932, 0.3538], ["N", 0.8997, 0.4429, 0.3459], ["O", 0.3744, 0.9878, 0.6698], ["La", 0.0373, 0.3288, 0.2493], ["N", 0.6199, 0.549, 0.4498], ["O", 0.9311, 0.4747, 0.6062], ["La", 0.6278, 0.1748, 0.543], ["O", 0.5746, 0.0547, 0.8467], ["La", 0.7554, 0.667, 0.9009], ["La", 0.8942, 0.3114, 0.991], ["La", 0.1109, 0.0961, 0.4435], ["N", 0.0144, 0.9539, 0.5142], ["O", 0.2734, 0.2671, 0.7635], ["N", 0.5917, 0.5533, 0.8847], ["La", 0.17, 0.2041, 0.9168], ["O", 0.3177, 0.5069, 0.4866], ["La", 0.8222, 0.9669, 0.469], ["O", 0.8153, 0.1343, 0.5758], ["O", 0.6436, 0.3393, 0.6394], ["La", 0.4611, 0.1926, 0.0185], ["O", 0.6742, 0.7275, 0.7176], ["O", 0.213, 0.29, 0.3194], ["La", 0.221, 0.3464, 0.5952], ["O", 0.1625, 0.8776, 0.0369], ["La", 0.4882, 0.9154, 0.9735], ["O", 0.6602, 0.8401, 0.9273], ["O", 0.9438, 0.6877, 0.9539], ["O", 0.0591, 0.2373, 0.5739], ["O", 0.5953, 0.0203, 0.1025], ["La", 0.2551, 0.643, 0.6165], ["La", 0.9901, 0.8218, 0.6419], ["O", 0.8326, 0.4655, 0.8831], ["O", 0.2921, 0.0161, 0.3967], ["O", 0.8719, 0.9414, 0.0506], ["N", 0.3451, 0.5442, 0.0427], ["La", 0.2894, 0.7228, 0.0711], ["La", 0.6672, 0.3797, 0.8179], ["N", 0.7305, 0.6468, 0.1305], ["O", 0.0939, 0.0387, 0.8301], ["La", 0.332, 0.4032, 0.1813], ["La", 0.5435, 0.5845, 0.072], ["La", 0.443, 0.9235, 0.497], ["N", 0.3044, 0.3013, 0.0239], ["La", 0.9986, 0.4865, 0.7783], ["La", 0.9435, 0.1267, 0.7291], ["O", 0.9578, 0.1826, 0.3502], ["La", 0.9381, 0.6023, 0.4522], ["N", 0.8741, 0.9426, 0.7732], ["La", 0.494, 0.6813, 0.7704], ["La", 0.741, 0.0532, 0.964], ["La", 0.6464, 0.143, 0.2483], ["O", 0.3728, 0.7853, 0.8857], ["La", 0.4266, 0.1599, 0.7353], ["O", 0.5396, 0.0855, 0.3957], ["O", 0.4822, 0.7683, 0.1104], ["O", 0.2766, 0.7284, 0.2667], ["O", 0.9931, 0.7033, 0.2878], ["O", 0.9948, 0.4338, 0.0978], ["La", 0.652, 0.7233, 0.5192], ["O", 0.4734, 0.2439, 0.2083], ["O", 0.7666, 0.9813, 0.2876], ["O", 0.4088, 0.5255, 0.7111], ["La", 0.3767, 0.1882, 0.3743], ["La", 0.8823, 0.3114, 0.4961], ["La", 0.1279, 0.8122, 0.3545], ["O", 0.1789, 0.4866, 0.7192], ["La", 0.9272, 0.0529, 0.1948], ["O", 0.4983, 0.4966, 0.2418], ["O", 0.0901, 0.9818, 0.2657], ["La", 0.9225, 0.6103, 0.1367]]}, "structure_after_r2scan": {"lattice_angstrom": [[12.533, 0.425, 0.061], [0.425, 12.203, 0.189], [0.061, 0.189, 11.817]], "sites_fractional": [["O", 0.6474, 0.9549, 0.5636], ["La", 0.2518, 0.9642, 0.1688], ["O", 0.4866, 0.3046, 0.8849], ["O", 0.8409, 0.7665, 0.5303], ["O", 0.7096, 0.2709, 0.3932], ["O", 0.0177, 0.1981, 0.0848], ["O", 0.7702, 0.1877, 0.1077], ["La", 0.9933, 0.8687, 0.9316], ["La", 0.251, 0.935, 0.8049], ["La", 0.3297, 0.4335, 0.8842], ["N", 0.3286, 0.0382, 0.99], ["N", 0.4513, 0.742, 0.5537], ["La", 0.7003, 0.9114, 0.748], ["La", 0.4538, 0.4386, 0.5331], ["O", 0.7877, 0.2093, 0.8522], ["N", 0.3523, 0.2877, 0.5556], ["O", 0.1643, 0.7912, 0.7301], ["La", 0.6695, 0.8234, 0.1769], ["O", 0.0169, 0.2936, 0.839], ["La", 0.4247, 0.6884, 0.3487], ["La", 0.7061, 0.4589, 0.3143], ["O", 0.0868, 0.6802, 0.5198], ["O", 0.5871, 0.7912, 0.3478], ["N", 0.9067, 0.4508, 0.293], ["O", 0.3701, 0.0126, 0.6632], ["La", 0.0602, 0.3338, 0.2152], ["N", 0.7377, 0.5387, 0.4713], ["O", 0.9977, 0.4256, 0.5598], ["La", 0.6482, 0.1709, 0.5496], ["O", 0.5754, 0.0494, 0.8329], ["La", 0.7485, 0.654, 0.9009], ["La", 0.8778, 0.307, 0.9861], ["La", 0.117, 0.0692, 0.4424], ["N", 0.0191, 0.9263, 0.492], ["O", 0.2645, 0.2606, 0.7912], ["N", 0.5893, 0.5518, 0.8893], ["La", 0.1609, 0.1929, 0.9436], ["O", 0.3208, 0.5642, 0.4549], ["La", 0.8269, 0.9545, 0.4711], ["O", 0.8282, 0.1336, 0.5686], ["O", 0.5751, 0.3134, 0.6515], ["La", 0.4355, 0.189, 0.0353], ["O", 0.6624, 0.7291, 0.7262], ["O", 0.2163, 0.3186, 0.3136], ["La", 0.1632, 0.3361, 0.6313], ["O", 0.1611, 0.857, 0.0189], ["La", 0.4947, 0.9189, 0.9608], ["O", 0.6788, 0.8508, 0.952], ["O", 0.9436, 0.6737, 0.9225], ["O", 0.0585, 0.1913, 0.5835], ["O", 0.5827, 0.0306, 0.1032], ["La", 0.2458, 0.6391, 0.621], ["La", 0.9957, 0.8087, 0.646], ["O", 0.821, 0.466, 0.8693], ["O", 0.3018, 0.0166, 0.3709], ["O", 0.879, 0.9612, 0.0482], ["N", 0.3538, 0.5451, 0.0481], ["La", 0.3009, 0.7263, 0.0461], ["La", 0.6453, 0.38, 0.8152], ["N", 0.7268, 0.6397, 0.1214], ["O", 0.09, 0.0357, 0.8425], ["La", 0.3388, 0.4167, 0.2005], ["La", 0.547, 0.5739, 0.0828], ["La", 0.4579, 0.9333, 0.5081], ["N", 0.282, 0.3083, 0.047], ["La", 0.0084, 0.4995, 0.848], ["La", 0.9443, 0.1244, 0.7376], ["O", 0.9916, 0.1895, 0.3387], ["La", 0.9295, 0.5791, 0.454], ["N", 0.8822, 0.9378, 0.7675], ["La", 0.4875, 0.6734, 0.7571], ["La", 0.7296, 0.0604, 0.968], ["La", 0.6381, 0.147, 0.2527], ["O", 0.3832, 0.7939, 0.8728], ["La", 0.4232, 0.1862, 0.7241], ["O", 0.5309, 0.1098, 0.4184], ["O", 0.4887, 0.7632, 0.1098], ["O", 0.2728, 0.7793, 0.2464], ["O", 0.9762, 0.6956, 0.2842], ["O", 0.0067, 0.4472, 0.0419], ["La", 0.6647, 0.7119, 0.5196], ["O", 0.4662, 0.2577, 0.2193], ["O", 0.7703, 0.9949, 0.2906], ["O", 0.4017, 0.5189, 0.6997], ["La", 0.3592, 0.1952, 0.3833], ["La", 0.9024, 0.2934, 0.4737], ["La", 0.1025, 0.7907, 0.3524], ["O", 0.1745, 0.5003, 0.7522], ["La", 0.9279, 0.0665, 0.1946], ["O", 0.5074, 0.5176, 0.286], ["O", 0.0923, 0.9757, 0.2564], ["La", 0.9163, 0.595, 0.1407]]}, "run_times": ["r²SCAN and HSE06 on the channel's crystal in our DFT code (8 atoms): 8 s on 16 vCPUs (Intel Xeon).", "melt, quench and vibrations of the glass with PET-MAD, 6 runs (92 atoms): 1,346 to 2,414 s each on 4 vCPUs (AMD EPYC).", "r²SCAN relaxation of the glass in our DFT code, 6 runs (92 atoms): 142 to 926 s each on 16 vCPUs (AMD EPYC, Intel Xeon).", "levels of the glass in our DFT code, once with HSE06 and twice with dielectric-dependent PBE0, 6 runs (92 atoms): 283 to 610 s each on 16 vCPUs (AMD EPYC, Intel Xeon).", "melt and quench of the insulator on the channel with PET-MAD, 10 runs (264 atoms): 1,027 to 1,614 s each on 16 vCPUs (AMD EPYC).", "r²SCAN relaxation of the stack in our DFT code, 10 runs (360 atoms): 288 to 1,242 s each on 16 vCPUs (AMD EPYC, Intel Xeon)."]}